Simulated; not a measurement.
{"formula": "Ag10Si4O13", "space_group": "P-1", "property": "point defect", "of": {"defect": "Cr on Ag's site", "site_is_one_of": [["Ag", "2i", 0.0114, 0.1968, 0.076], ["Ag", "2i", 0.1231, 0.5983, 0.1341], ["Ag", "2i", 0.1678, 0.7192, 0.4202], ["Ag", "2i", 0.1539, 0.4058, 0.4205], ["Ag", "2i", 0.2131, 0.1654, 0.5626], ["Ag", "2i", 0.3208, 0.3695, 0.9295], ["Ag", "2i", 0.3049, 0.0693, 0.0606], ["Ag", "2i", 0.3836, 0.7673, 0.0431], ["Ag", "2i", 0.4269, 0.8691, 0.3282], ["Ag", "2i", 0.4297, 0.267, 0.4076]]}, "method": {"name": "r²SCAN supercell at one k-point, searched from several starting structures in PBEsol, corrected for its size, and set against HSE06's band edges", "program": "VASP 6.6.1, with our DFT code for the band edges and the permittivity, and pydefect 0.10.1 for the correction", "known_error": "Twenty-nine levels of Ti to Cu, nearly all in tetrahedral semiconductors, were 0.2 eV from measured ones on average, but both in gaps of over 3.5 eV were 0.8 too high; formation energies were 0.5 eV off for Schottky and Frenkel pairs, nearly all in halides, and a like calculation of neutral oxygen vacancies was 0.8 eV off."}, "notes": ["Only the nearest neighbours are listed, so longer bonds may be left out.", "The remaining notes are on the crystal's structure and ground state.", "r²SCAN puts Cu's and Ag's filled d levels too high, so such a compound's gap is typically 0.8 to 1.5 eV too narrow, and can close."], "caution": "Some of these results are doubtful; see the notes after them.", "values": {"stable_charges": null, "transition_levels": null, "formation_energy_with_fermi_level_at_valence_band_top_eV": null, "formation_energy_with_fermi_level_in_mid_gap_eV": null}, "structure": {"cell": {"a": 7.996, "b": 9.211, "c": 11.367, "alpha": 112.49, "beta": 98.25, "gamma": 101.56}, "sites": [["Ag", "2i", 0.0114, 0.1968, 0.076], ["Ag", "2i", 0.1231, 0.5983, 0.1341], ["Ag", "2i", 0.1678, 0.7192, 0.4202], ["Ag", "2i", 0.1539, 0.4058, 0.4205], ["Ag", "2i", 0.2131, 0.1654, 0.5626], ["Ag", "2i", 0.3208, 0.3695, 0.9295], ["Ag", "2i", 0.3049, 0.0693, 0.0606], ["Ag", "2i", 0.3836, 0.7673, 0.0431], ["Ag", "2i", 0.4269, 0.8691, 0.3282], ["Ag", "2i", 0.4297, 0.267, 0.4076], ["Si", "2i", 0.0716, 0.966, 0.2499], ["Si", "2i", 0.2159, 0.577, 0.7451], ["Si", "2i", 0.2637, 0.9106, 0.7344], ["Si", "2i", 0.4464, 0.5118, 0.2511], ["O", "2i", 0.0158, 0.791, 0.1226], ["O", "2i", 0.1093, -0.005, 0.7082], ["O", "2i", 0.1154, 0.4093, 0.6166], ["O", "2i", 0.1572, 0.7287, 0.7216], ["O", "2i", 0.1691, 0.5797, 0.8793], ["O", "2i", 0.1768, 0.1185, 0.2231], ["O", "2i", 0.1893, 0.9588, 0.376], ["O", "2i", 0.2745, 0.4215, 0.1271], ["O", "2i", 0.3675, 0.8872, 0.6208], ["O", "2i", 0.3894, 0.5578, 0.3892], ["O", "2i", 0.3914, 0.0143, 0.8809], ["O", "2i", 0.4311, 0.6176, 0.7606], ["O", "2i", 0.4318, 0.3268, 0.7556]], "relaxed_in": "r²SCAN", "starting_structure": "a measured one from the Crystallography Open Database"}, "ground_state": {"method": "r²SCAN", "program": "our DFT code", "energy_above_hull_meV_per_atom": 23, "magnetic_order": "none"}, "notes_on_the_results": {"notes": ["Charges from +3 to +1 were calculated, in a supercell of 108 atoms whose images lie 10.9 Å apart. There, at one mean-value k-point, away from Γ, VASP relaxed 20 defect structures with PBEsol, and then, with r²SCAN, the best at each charge that the defect held. A relaxation stops, often at its first step in the second functional, once it is predicted to gain under 4 meV more in the first or 8 meV in the second, and that gain is counted. One that runs out of steps may have up to 50 meV left. The size correction (after Kumagai and Oba) uses a static permittivity of 9.8 to 15.2 by axis. Of the ten sites that Ag has, only three were calculated.", "The band edges are HSE06's, by our DFT code, 1.6 eV apart. Aligned by the mean electrostatic potential, HSE06's valence-band top lies 0.77 eV below r²SCAN's, and its conduction-band bottom 0.21 eV above r²SCAN's, whose gap is 0.65 eV with the supercell's settings. Unless it is said below, a deep level stays put while those edges move, so its depth changes by that edge's shift.", "The defect's levels aren't settled, since at a charge of +3 and +1 a run didn't finish or didn't settle.", "The study goes on without counting those runs of the defect, so none of the numbers below is settled. That leaves no calculated state at a charge of +3, though one there may be stable. It may lie far lower, so any formation energy below may be far too high, and any charge beyond those that were calculated is a guess. As the Fermi level rises through the gap, the defect's charge goes from +2 to +1, then 0. (+2/+1) isn't settled: at a charge of +1, a state that holds its electron may be missing. (+1/0) isn't settled: at a charge of +1, a state that holds its electron may be missing. It isn't known whether the defect can turn negative.", "At a charge of +2, with three unpaired electrons and 97% of the atoms' spin on one Cr, it has 5 O at 1.90 to 2.14 Å, where Ag had 3 O at 2.19 to 2.41 Å, and lies 0.8 Å off the site, and 3 O atoms have moved 0.8 to 1.0 Å towards the defect's site.", "Formation energy, not settled: 3.71 eV with the Fermi level in mid-gap (2.08 eV at the valence-band top and 5.08 eV or less at the conduction-band bottom), with chemical potentials, counted from the elements at 0 K, of −6.53 eV for Cr and −0.03 eV for Ag, in equilibrium with solid SiO₂ from the Materials Project, solid Ag₄SiO₄ from the Materials Project, solid Ag₃O from the Materials Project and solid Ag₆CrSiO₈ from the Materials Project. By these energies the crystal can't form from O₂ at 1000 K and 1 bar (−1.10 eV for O), so, of the growths that its competing phases allow, the one that needs the least of that gas is taken, whether or not it is the best. These energies put the crystal 23 meV per atom above its competing phases of other formulas, which is within the functional's error, so it is taken as level with them, which narrows the chemical potentials' range or fixes them.", "At a charge of +3, +2 and +1 at least one starting structure didn't settle, or rearranged the whole cell, and is left out. It didn't settle on every site, so a lower one may have been missed. Where Cr has a partly filled d or f shell, its levels are less sure, since r²SCAN misplaces such a shell.", "These further numbers aren't settled. By r²SCAN's own states, at +2 and +1, (+2/+1) lies 2.13 eV inside the conduction band.", "The remaining notes are on the crystal's structure and ground state.", "The crystal's relaxation moved far from the starting structure."]}, "run_times": {"this_property": ["Our DFT code, r²SCAN single point (54 atoms, 18 k-points): 15 s on 16 vCPUs (AMD EPYC).", "Our DFT code, HSE06 single point with band energies (54 atoms, 12 k-points, bands at 1 k-point): 7.5 min on 32 vCPUs (AMD EPYC).", "Our DFT code, r²SCAN single point with band energies (54 atoms, 36 k-points, bands at 4 k-points): 28 s on 16 vCPUs (AMD EPYC).", "Our DFT code, r²SCAN DFPT Γ-point phonons, permittivity and Born charges with their ground state (54 atoms, 60 k-points, further k-points of its own for the field's response): 61 min on 16 vCPUs (AMD EPYC).", "pydefect, finite-size charge corrections, 18 runs: 2 to 3 s each on 4 vCPUs, summing to 48 s.", "Its runs, timed or not, include those on the perfect crystal, and any on an element, but not those behind its hull of competing phases."]}}